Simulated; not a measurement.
{"formula": "Ti2TaRh3", "space_group": "P2/m", "property": "Bader charges", "method": {"name": "r²SCAN, with Bader's analysis of the density", "program": "our DFT code", "known_error": "In our tests on over 100 crystals, our DFT code's and VASP's mean charges of an element differed by 0.01 e in the median, and by about 0.3 e at most, in perchlorates, where our DFT code's match a calculation with all the electrons."}, "notes": ["A Bader charge is not an oxidation state: in a salt it's usually smaller, and in an alloy it also counts how the atoms share the space.", "Our own script averages the atoms' charges, and gives any maximum of the density on a bond between two like atoms of a non-metal or metalloid to those atoms.", "Electrons between the atoms, as in an electride, count as an atom's unless the density has a maximum there.", "The values leave out spin–orbit coupling."], "caution": "The crystal's structure or ground state is in some doubt; see the notes after the results.", "structure": {"cell": {"a": 4.597, "b": 2.931, "c": 6.779, "beta": 99.05}, "sites": [["Ti", "2m", 0.302, 0, 0.6733], ["Ta", "1a", 0, 0, 0], ["Rh", "1e", 0.5, 0.5, 0], ["Rh", "2n", 0.2116, 0.5, 0.3492]], "relaxed_in": "r²SCAN", "starting_structure": "a calculated one from the Alexandria database"}, "values": {"mean_charges_e": {"Ti": 1.44, "Ta": 1.01, "Rh": -1.3}, "mean_basin_volumes_Å3": {"Ti": 9.5, "Ta": 14.3, "Rh": 19.0}}, "ground_state": {"method": "r²SCAN", "program": "our DFT code", "energy_above_hull_meV_per_atom": 56, "magnetic_order": "antiferromagnetic"}, "notes_on_the_results": {"notes": ["The remaining notes are on the crystal's structure and ground state.", "The crystal's relaxation began in space group Cmmm with 6 atoms in the primitive cell, and didn't keep that symmetry.", "Only some starts reach its moments, and DFT often gives such a metal moments that the real one lacks, so this one's may not be real."]}, "run_times": {"this_property": ["Our DFT code, r²SCAN single point with Bader charges (12 atoms, 480 k-points, spin-polarised): 31 s on 16 vCPUs (AMD EPYC)."]}}